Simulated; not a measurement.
{"formula": "KZrF5", "space_group": "P-1", "property": "electric field gradients and quadrupole couplings", "method": {"name": "r²SCAN", "program": "dft", "known_error": "In our tests on 74 crystals, 83 quadrupole couplings of various elements lay typically 10% from the measured ones, and within 25% four times in five, though small ones can be far off."}, "notes": ["The gradients are for atoms at rest. Vzz is the tensor's principal value of largest size. A coupling is the size of eQVzz/h, for the isotope's tabulated quadrupole moment Q (Stone, IAEA, INDC(NDS)-0833, 2021). A site's number counts its element's sites in the structure's order.", "The remaining notes are on the crystal's structure and ground state.", "The gap of a halide in r²SCAN is typically 25 to 35% too narrow, by our tests."], "caution": "Some of these results are doubtful; see the notes after them.", "values": {"sites": {"K1": {"Vzz_1e21_V_per_m2": 1.52, "asymmetry": 0.95, "Vzz_axis": "at 67° to its shortest bond (to F)", "isotope": "39K", "quadrupole_coupling_size_MHz": 2.22, "highest_NQR_line_MHz": 1.27}, "K2": {"Vzz_1e21_V_per_m2": 1.97, "asymmetry": 0.7, "Vzz_axis": "at 67° to its shortest bond (to F)", "isotope": "39K", "quadrupole_coupling_size_MHz": 2.88, "highest_NQR_line_MHz": 1.55}, "K3": {"Vzz_1e21_V_per_m2": -1.35, "asymmetry": 0.55, "Vzz_axis": "at 25° to its shortest bond (to F)", "isotope": "39K", "quadrupole_coupling_size_MHz": 1.97, "highest_NQR_line_MHz": 1.03}, "Zr1": {"Vzz_1e21_V_per_m2": -14.0, "asymmetry": 0.36, "isotope": "91Zr", "quadrupole_coupling_size_MHz": 59.6, "highest_NQR_line_MHz": 17.4}, "Zr2": {"Vzz_1e21_V_per_m2": -13.1, "asymmetry": 0.3, "isotope": "91Zr", "quadrupole_coupling_size_MHz": 55.6, "highest_NQR_line_MHz": 16.4}, "Zr3": {"Vzz_1e21_V_per_m2": -10.5, "asymmetry": 0.25, "isotope": "91Zr", "quadrupole_coupling_size_MHz": 44.6, "highest_NQR_line_MHz": 13.2}, "F1": {"Vzz_1e21_V_per_m2": 5.35, "asymmetry": 0.4}, "F2": {"Vzz_1e21_V_per_m2": 4.99, "asymmetry": 0.6}, "F3": {"Vzz_1e21_V_per_m2": 5.24, "asymmetry": 0.35}, "F4": {"Vzz_1e21_V_per_m2": 4.7, "asymmetry": 0.46}, "F5": {"Vzz_1e21_V_per_m2": 5.5, "asymmetry": 0.27}, "F6": {"Vzz_1e21_V_per_m2": -4.33, "asymmetry": 0.85}, "F7": {"Vzz_1e21_V_per_m2": 8.88, "asymmetry": 0.09}, "F8": {"Vzz_1e21_V_per_m2": 8.53, "asymmetry": 0.14}, "F9": {"Vzz_1e21_V_per_m2": 5.49, "asymmetry": 0.22}, "F10": {"Vzz_1e21_V_per_m2": 4.97, "asymmetry": 0.55}, "F11": {"Vzz_1e21_V_per_m2": 5.77, "asymmetry": 0.11}, "F12": {"Vzz_1e21_V_per_m2": 5.63, "asymmetry": 0.19}, "F13": {"Vzz_1e21_V_per_m2": -4.49, "asymmetry": 0.67}, "F14": {"Vzz_1e21_V_per_m2": 9.43, "asymmetry": 0.37}, "F15": {"Vzz_1e21_V_per_m2": 6.5, "asymmetry": 0.68}}}, "structure": {"cell": {"a": 7.367, "b": 8.462, "c": 10.668, "alpha": 75.66, "beta": 72.06, "gamma": 66.34}, "sites": [["K", "2i", 0.2145, 0.0057, 0.2711], ["K", "2i", 0.2459, 0.6521, 0.5709], ["K", "2i", 0.2763, 0.314, 0.928], ["Zr", "2i", 0.2177, 0.5273, 0.244], ["Zr", "2i", 0.2418, 0.8342, 0.9313], ["Zr", "2i", 0.2658, 0.1595, 0.5811], ["F", "2i", 0.0779, 0.7367, 0.3609], ["F", "2i", 0.0925, 0.0562, 0.0391], ["F", "2i", 0.1113, 0.3865, 0.699], ["F", "2i", 0.1278, 0.6296, 0.0538], ["F", "2i", 0.1541, 0.3349, 0.2109], ["F", "2i", 0.1653, 0.0033, 0.5301], ["F", "2i", 0.1672, 0.3705, 0.4379], ["F", "2i", 0.1862, 0.057, 0.7795], ["F", "2i", 0.1895, 0.7494, 0.7944], ["F", "2i", 0.3218, 0.74, 0.1241], ["F", "2i", 0.4369, 0.5037, 0.3267], ["F", "2i", 0.4673, 0.923, 0.9036], ["F", "2i", 0.4803, 0.2245, 0.61], ["F", "2i", 0.4905, 0.3885, 0.1113], ["F", "2i", 0.4872, 0.0959, 0.396]], "relaxed_in": "r²SCAN", "starting_structure": "a measured one from the Crystallography Open Database"}, "ground_state": {"method": "r²SCAN", "program": "dft", "energy_above_hull_meV_per_atom": 0, "magnetic_order": "none"}, "notes_on_the_results": {"notes": ["Where the asymmetry is near 1, Vzz's sign and axis say little."]}, "run_times": {"this_property": ["r²SCAN single point with electric field gradients (42 atoms, 80 k-points): 32 s on 16 vCPUs (AMD EPYC)."]}}